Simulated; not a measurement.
{"formula": "Sc2CuAu", "space_group": "P4/mmm", "property": "relaxed structure and formation energy", "method": {"name": "r²SCAN", "program": "our DFT code", "known_error": "On alloys and other crystals with few anions or none in our tests, it missed measured formation enthalpies by 0.05 eV per atom and volumes by 1.5% on average. Its competing phases and elements may have used any of our builds. Put on one zero, their energies agreed within 0.13 meV per atom in nine of ten, but about one magnetic run in fifty ended in another state."}, "notes": ["A learned potential took the relaxation's first steps, and DFT finished it. No distortion of lower symmetry was looked for, except any that an order of spins or orbitals brings, so the crystal may be unstable against one.", "The values with spin–orbit coupling rest on a further run, with no atom moved. All the others leave it out. In our tests on six compounds, our DFT code and VASP differed by 0.01 eV per atom on average in the coupling's effect on the formation energy.", "The hull is built from a list of measured and predicted phases of these elements, in the same method. Most of those were relaxed by a learned potential and then loosely by DFT, which in a few left the potential's cell as it was.", "In our tests the cohesive energies of 22 transition metals missed by 0.4 eV per atom on average, and a compound carries its elements' errors in proportion.", "The states at the Fermi level are averaged over about 0.1 eV.", "The formation energy is relative to hcp Sc (ferromagnetic in r²SCAN, unlike the real metal; the moments lower that metal by about 40 meV per Sc atom), fcc Cu and fcc Au."], "values": {"formation_energy_eV_per_atom": -0.564, "energy_above_hull_meV_per_atom": 13, "cohesive_energy_eV_per_atom": 4.41, "band_gap_eV": 0.0, "states_at_fermi_level_per_eV_per_atom": 0.66, "unenhanced_sommerfeld_coefficient_mJ_per_K2_per_mol_of_atoms": 1.55, "density_g_per_cm3": 7.96, "volume_Å3_per_atom": 18.27, "magnetic_order": "none", "formation_energy_with_spin_orbit_eV_per_atom": -0.588, "band_gap_with_spin_orbit_eV": 0.0, "states_at_fermi_level_with_spin_orbit_per_eV_per_atom": 0.65, "dimensions_of_bonding": 3, "is_polar": false, "nearest_neighbours_Å": {"Sc–Au": 2.87, "Sc–Cu": 2.87}, "neighbours": {"Sc": "4 Cu at 2.87 Å, 4 Au at 2.87 Å and 6 Sc (4 at 3.31 and 2 at 3.34 Å)", "Cu": "8 Sc at 2.87 Å, 4 Au at 3.31 Å and 2 Cu at 3.34 Å", "Au": "8 Sc at 2.87 Å, 4 Cu at 3.31 Å and 2 Au at 3.34 Å"}, "lowest_mixture_of_other_formulas": [{"formula": "Sc2Au", "space_group": "Pnma", "share_of_atoms": 0.536, "formation_energy_eV_per_atom": -0.715, "structure_is_from": "the Materials Project"}, {"formula": "Sc2Cu7", "space_group": "C2/m", "share_of_atoms": 0.321, "formation_energy_eV_per_atom": -0.219, "structure_is_from": "our own calculations"}, {"formula": "ScAu", "space_group": "Cmcm", "share_of_atoms": 0.143, "formation_energy_eV_per_atom": -0.86, "structure_is_by_analogy": true}], "energy_above_that_mixture_meV_per_atom": 13}, "structure": {"cell": {"a": 4.678, "c": 3.34}, "sites": [["Sc", "2e", 0, 0.5, 0.5], ["Cu", "1a", 0, 0, 0], ["Au", "1c", 0.5, 0.5, 0]], "relaxed_in": "r²SCAN", "before_relaxation": {"source": "a calculated one from the Open Quantum Materials Database", "space_group": "P4/mmm", "cell": {"a": 4.713, "c": 3.352}, "sites": [["Sc", "2e", 0, 0.5, 0.5], ["Cu", "1a", 0, 0, 0], ["Au", "1c", 0.5, 0.5, 0]]}}, "notes_on_the_results": {"notes": ["Another structure of this formula, one from the Materials Project in space group Fm-3m, lies 5 meV per atom below the crystal. That structure has a formation energy of −0.569 eV per atom and 18.3 Å³ per atom, and is listed with 4 atoms in its primitive cell. On its own mesh of k-points, that structure's gap is zero in r²SCAN.", "The ScAu in the mixture lies 5 meV per atom below a measured form, which is in space group Pm-3m (COD 1510291).", "No lower state came from starting with parallel or opposed spins."]}, "run_times": {"relaxation_and_ground_state": ["The learned potential PET-MAD, first guess at the structure, which DFT may not use (4 atoms): 11 s on 4 vCPUs (Intel Xeon).", "Our DFT code, r²SCAN single point, 10 runs: from 5 s (4 atoms, 175 k-points, spin-polarised) to 19 s (8 atoms, 6×6×6 k-mesh, spin-polarised, light settings) on 4 vCPUs (AMD EPYC), summing to 1.7 min.", "Our DFT code, r²SCAN relaxation (4 atoms, 504 k-points, 5 steps): 11 s on 4 vCPUs (AMD EPYC).", "Our DFT code, r²SCAN relaxation (4 atoms, 2,744 k-points, 6 steps): 15 s on 16 vCPUs (AMD EPYC).", "Our DFT code, r²SCAN single point with band energies (4 atoms, 588 k-points, bands at 284 k-points): 8 s on 4 vCPUs (AMD EPYC).", "Our DFT code, r²SCAN single point with density of states (4 atoms, 1,728 k-points): 18 s on 4 vCPUs (AMD EPYC).", "Our DFT code, r²SCAN+SOC single point with density of states (4 atoms, 1,728 k-points): 12 s on 16 vCPUs (AMD EPYC).", "Together these used 17 vCPU-minutes."]}}